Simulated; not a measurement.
{"formula": "Ti4Rh4Pt5", "space_group": "I4/m", "property": "plasma frequency and Fermi velocity", "method": {"name": "r²SCAN", "program": "The DFT code and BoltzTraP2 26.3.1", "known_error": "In our tests on 28 metals, its plasma frequencies missed the measured ones by 13% in the median and were mostly too high, most of all in the magnets Fe and FeSn, at 1.7 and 2.6 times the measured."}, "notes": ["BoltzTraP2 interpolated the bands from 1076 irreducible k-points. The sums over the Fermi surface are at 300 K, without spin–orbit coupling. The plasma frequency is Drude's, unscreened. All electrons are taken to have one mean free path λ, which isn't calculated. Correlations that make electrons heavier are left out."], "structure": {"cell": {"a": 9.931, "c": 3.909}, "sites": [["Ti", "8h", 0.1306, 0.2419, 0], ["Rh", "8h", 0.0907, 0.6175, 0], ["Pt", "2a", 0, 0, 0], ["Pt", "8h", 0.3083, 0.4433, 0]], "relaxed_in": "r²SCAN", "starting_structure": "a calculated one from the Alexandria database"}, "values": {"plasma_frequency_eV": 2.85, "rms_fermi_velocity_1e5_m_per_s": 3.04, "resistivity_times_mean_free_path_1e-16_ohm_m2": 19.6, "lowest_plasma_frequency_eV": 2.7, "highest_plasma_frequency_eV": 3.13, "resistivity_times_mean_free_path_along_best_axis_1e-16_ohm_m2": 17.5, "resistivity_times_mean_free_path_along_worst_axis_1e-16_ohm_m2": 20.9}, "ground_state": {"method": "r²SCAN", "program": "dft", "energy_above_hull_meV_per_atom": 70, "magnetic_order": "none"}, "notes_on_the_results": {"notes": ["The plasma frequency is 2.70 eV in the ab plane and 3.13 along c, with a root mean square of 2.85. On their own k-mesh, these sums have 0.50 states per eV and atom at the Fermi level.", "The resistivity times λ is 20.9 × 10⁻¹⁶ Ω m² in the ab plane and 17.5 along c, with a harmonic mean of 19.6."]}, "run_times": {"this_property": ["r²SCAN single point with band energies, 8 runs (13 atoms, 320 k-points): from 13 s (bands at 56 k-points) to 32 s (bands at 538 k-points) on 16 vCPUs (Intel Xeon), summing to 3.6 min.", "BoltzTraP2, band interpolation and Boltzmann transport, 4 runs (13 atoms, 7 bands): from 3 s (56 irreducible k-points) to 8 s (1,076 irreducible k-points) on 4 vCPUs (AMD EPYC), summing to 18 s.", "Together these used 59 vCPU-minutes."]}}